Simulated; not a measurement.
{"formula": "SrGa3(BO3)4", "space_group": "R32", "property": "magnetic ground state among collinear orders", "method": {"name": "r²SCAN", "program": "dft", "known_error": "On oxides and halides that come out as metals without a U in our tests, it told rightly whether a magnet has a net moment or is an antiferromagnet in 25 of 44, and gave moments to 32 of 38 that have no magnetic order. Its competing phases and elements may have used any of our builds. Put on one zero, their energies agreed within 0.13 meV per atom in nine of ten, but about one magnetic run in fifty ended in another state."}, "notes": ["The moments are spins alone, and a site's is that within a sphere whose radius is about 0.4 of its atom's shortest bond.", "A label such as O2 counts that element's sites, in the structure's order.", "Without a U, r²SCAN can turn an insulating oxide or halide with moments into a metal.", "r²SCAN can give a metal moments that are too large, or that the real one lacks, and can choose the wrong order."], "caution": "Some of these results are doubtful; see the notes after them.", "structure": {"cell": {"a": 9.497, "c": 7.665}, "sites": [["Sr", "3a", 0, 0, 0], ["Ga", "9d", 0.5547, 0, 0], ["B", "3b", 0, 0, 0.5], ["B", "9e", 0.442, 0, 0.5], ["O", "9e", 0.5889, 0, 0.5], ["O", "9e", 0.855, 0, 0.5], ["O", "18f", 0.0302, 0.2204, 0.1944]], "relaxed_in": "r²SCAN", "starting_structure": "a calculated one from the Alexandria database"}, "values": {"magnetic_order": "ferromagnetic", "kind_of_order_is_decided_in_this_method": false, "net_moment_μB_per_formula_unit": 1.0, "magnetisation_T": 0.058, "site_moments_μB": {"O2": 0.08, "O3": 0.06}, "spin_polarisation_at_fermi_level_percent": -100, "whole_band_gap_of_the_insulating_spin_eV": 5.64, "list_of_orders": [{"order": "parallel spins", "energy_meV_per_magnetic_atom": 0}, {"order": "no moments", "energy_meV_per_magnetic_atom": 8.2}]}, "ground_state": {"method": "r²SCAN", "program": "dft", "energy_above_hull_meV_per_atom": 84}, "notes_on_the_results": {"notes": ["By their coarse meshes of k-points, the list's energies can be several meV off.", "The polarisation is averaged over about 0.1 eV, and is negative since it favours the minority spin.", "The magnetic order is undecided, since a rougher run with opposed spins, which are slight within the atomic spheres, ended near or below parallel spins and wasn't followed up. The values are for the lowest of the other states.", "No state is clearly lower than this one, of those found from seven collinear starts. The list's distances and energies, per magnetic atom, are from rougher runs with fewer k-points, on the structure relaxed from parallel spins. With the full k-points, and relaxed only where that promised a gain, the best other state lies 8.2 meV per magnetic atom higher. One rougher run, whose opposed spins are slight within the atomic spheres, ended 0.6 meV per magnetic atom above parallel spins, and isn't counted among the other states. So parallel spins may lead by less or not at all. The atoms that count as magnetic here are 3/4 of the O.", "The ground state's Fermi level lies about 0.2 eV below a gap of about 5.2 eV, with 1 hole between them for every 20 atoms. A functional without exact exchange, or a high symmetry, can spread out a carrier that the real crystal traps. It is a half-metal, with its gap in the majority spin."]}}